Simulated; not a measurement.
{"property": "hyperfine couplings of a paramagnetic defect, as ESR and ENDOR would see them", "host": "α-quartz SiO₂", "formula": "SiO2", "defect": "Mg on a site of Si next to an interstitial Li", "symbol": "Mg_Si–Li_i", "charge": 0, "spin_S": "1/2", "method": "Every coupling is calculated by DFT, and not measured, in the plane-wave PAW program VASP 6.6.1 (a patched build), with the tensors as in Szász, Hornos, Marsman and Gali (Phys. Rev. B 88, 075202). Each is under its method's name: the screened hybrid HSE06; DD-PBE0, an unscreened hybrid with a share of 1/ε∞ = 0.417 of exact exchange (with ε∞ from r²SCAN in our DFT code); the meta-GGA r²SCAN; or the GGA PBEsol. With less exact exchange a trapped carrier tends to spread further. The cell has 144 sites, on r²SCAN's lattice from our DFT code, with the Γ point alone, a cutoff of 435 eV and the PAW files Li_sv_GW, Mg_pv, O and Si_GW. The starting structure and the spin came from an earlier search over sites, shapes and spins, in r²SCAN and HSE06 in our DFT code. HSE06 relaxed it at that spin, aiming at forces under 0.05 eV/Å. Each method was then made self-consistent at that one structure and spin, from HSE06's orbitals. The contact term includes VASP's perturbative term for the core's polarisation at O, which VASP finds with a GGA's potential in every method. It leaves out the frozen core's polarisation at Mg and Si. The calculation is scalar-relativistic, with no spin–orbit coupling, and so has no g shift and no orbital term. It has no vibrations either. Nuclear spins, moments and abundances are from EasySpin's table, after Stone (IAEA INDC(NDS)-0658 and 0650).", "lab_check": "For nuclei other than transition-metal guests' own, the method passed its check against 73 measured couplings of 45 centres: HSE06's median error in a coupling's size was 7%, with 65 within 30%. DD-PBE0's was 7%, r²SCAN's 10% and PBEsol's 19%. HSE06's median error in 16 measured quadrupole couplings' sizes was 8%, and 58 of 71 centres had the point group of their source's model. Signs weren't checked, and many of the measured values were read from abstracts or from others' tables. Another 8 measured centres have no finished calculation.", "known_error": "In tests in HSE06 on a few centres, the largest coupling of the atom with the most spin changed by up to 7% in a cell twice as large (5 centres, in SiC, AlN, Si₃N₄ and HfO₂), by up to 3% with a higher cutoff and finer grids (9 centres), and by under 1% when relaxed further (10). In the first two of those tests, weaker couplings changed by up to 11% and 6%. All of those were at the Γ point. For five more centres in smaller cells of InGaZnO₄, In₂O₃ and ZnO, three of them at a mean-value point, the higher cutoff and finer grids changed none by over 4%. In narrower gaps the spin reaches further, and the errors are larger: for Se⁺ in Si, in PBEsol, 512 sites on a mesh changed the nearest Si's coupling by about 20%, and a weaker one by over a factor of two. Each PAW file was tested on a few small radicals or free ions, against all-electron X2C in PySCF in the same functional, with the coupling's operator by our own code. Each isotope below has VASP's error in a for the worst test with s-like spin, and for the worst with pure p or d spin, whose a comes from polarisation alone, where there was such a test. Those errors are percentages of the all-electron HSE06 value, and a positive one lies on the side away from zero. With p or d spin, much of r²SCAN's and PBEsol's difference from HSE06 in a is this error in the core's treatment, so b and the atoms' spins compare the functionals more fairly. The field gradients weren't tested in that way. Quadrupole couplings of B, Zn, Ga, Ge and In may be somewhat off. Searching 61 defects again, with three times the random moves, found a lower state at 7 of their 183 stable charges (4%).", "definitions": "Couplings are for H = S·A·I, with the state's whole spin S, and include the sign of the isotope's magnetic moment. The isotropic part a is the contact term. The axial part b is half of the dipolar principal value of largest size, so an axial tensor has a + 2b along its axis and a − b across it. At g = 2, 28.0 MHz splits a line by 1 mT. Vzz is the electric field gradient's principal value of largest size, and η is |Vxx − Vyy|/|Vzz|. In the methods other than HSE06, b and Vzz are from the principal values whose axes lie nearest to HSE06's. An atom's spin is the net spin, in electrons, of all the space that is nearer to it than to any other atom, so a vacancy's is shared among its neighbours. The parts by angular momentum are those within its PAW sphere, which misses much of a diffuse orbital and can take in some of a neighbour's. Places are in Å from the defect's middle. They and the axes are in the Cartesian frame of the primitive cell below. A small v is a vacancy.", "notes": ["The quadrupole coupling of Li may be somewhat too large. "], "structure_in_HSE06": {"in_words": "One Mg lies on a 4-fold site of Si, with 4 O at 1.83 to 1.99 Å and 1 Li at 2.60 Å. One Li lies between the sites, with 4 O at 1.87 to 2.07 Å and 1 Mg at 2.60 Å. Those two atoms are 2.60 Å apart.", "atoms_as_element_x_y_z_spin": ["Mg 0.58 1.16 -0.04 0.00", "Li -0.58 -1.16 0.04 0.00", "O 0.06 2.79 -0.70 0.00", "O -0.50 0.26 1.24 0.00", "O 0.62 -0.37 -1.16 0.02", "O 2.38 1.43 0.76 0.88", "O -0.50 -3.09 0.65 0.00", "O -2.34 -2.00 -0.65 0.00"]}, "spin_on_all_atoms_by_element": {"HSE06": {"Li": 0.0, "Mg": 0.0, "O": 1.01, "Si": -0.01}, "DD-PBE0": {"Li": 0.0, "Mg": 0.0, "O": 1.01, "Si": -0.01}, "r²SCAN": {"Li": 0.0, "Mg": -0.01, "O": 1.02, "Si": -0.01}, "PBEsol": {"Li": 0.0, "Mg": 0.0, "O": 1.01, "Si": -0.01}}, "isotopes": {"²⁵Mg": {"I": "5/2", "γ/2π_MHz/T": -2.608, "Q_barn": 0.199, "natural_abundance_percent": 10.0, "tests_on_radicals": {"with s-like spin": {"all_electron_a_in_HSE06_MHz": -177, "VASP's_error_percent": {"HSE06": 0, "r²SCAN": -6, "PBEsol": 0}}, "VASP's_error_in_b_in_HSE06_percent": 1}}, "⁷Li": {"I": "3/2", "γ/2π_MHz/T": 16.548, "Q_barn": -0.04, "natural_abundance_percent": 92.41, "tests_on_radicals": {"with s-like spin": {"all_electron_a_in_HSE06_MHz": 385, "VASP's_error_percent": {"HSE06": -5, "r²SCAN": -7, "PBEsol": -4}}}}, "¹⁷O": {"I": "5/2", "γ/2π_MHz/T": -5.774, "Q_barn": -0.0256, "natural_abundance_percent": 0.038, "tests_on_radicals": {"with s-like spin": {"all_electron_a_in_HSE06_MHz": -275, "VASP's_error_percent": {"HSE06": 3, "r²SCAN": 15, "PBEsol": 6}}, "with pure p spin": {"all_electron_a_in_HSE06_MHz": -58.8, "VASP's_error_percent": {"HSE06": 5, "r²SCAN": 69, "PBEsol": 19}}, "VASP's_error_in_b_in_HSE06_percent": 2}}, "²⁹Si": {"I": "1/2", "γ/2π_MHz/T": -8.465, "natural_abundance_percent": 4.6832, "tests_on_radicals": {"with s-like spin": {"all_electron_a_in_HSE06_MHz": -416, "VASP's_error_percent": {"HSE06": 1, "r²SCAN": -5, "PBEsol": 2}}, "with pure p spin": {"all_electron_a_in_HSE06_MHz": -145, "VASP's_error_percent": {"HSE06": 3, "r²SCAN": -15, "PBEsol": 8}}, "VASP's_error_in_b_in_HSE06_percent": -1}}}, "about_the_shells": "No symmetry was imposed on the runs. The approximate point group has those of the crystal's operations that keep the nearby atoms within 0.07 Å (0.2 Å in a flexible network, if its bonds match), and the main spins and their couplings within 15%, in HSE06 or on a mesh if one was run. Spins and tensors are averaged over it, since the supercell and its k-point often have less symmetry than the defect. Where they split like nuclei by more than that, the group found is too low. A shell is the nuclei of one element that lie about as far from the defect's middle and whose principal values match within about 5% of the largest, by symmetry or by chance. Its values are their mean, and its place, neighbours and axis are those of one of them. Only the defect's own atoms, those with the most spin and the most strongly coupled are given, and none that lies nearly as close to the defect's image in the next cell. The values are for one frozen structure, whose spin can be gathered on fewer atoms than ESR finds. A real centre that hops or tunnels between like distortions shows their average, and one on another of the host's sites may differ.", "approximate_point_group": "C1", "shells": [{"nucleus": "²⁵Mg", "count": 1, "role": "the defect's own", "place_Å": "0.58 1.16 -0.04", "from_the_nearest_atom_with_the_most_spin_Å": 1.99, "neighbours": "4 O at 1.83 to 1.99 Å and 1 Li at 2.60 Å", "spin_on_each_atom": {"HSE06": -0.002, "DD-PBE0": -0.002, "r²SCAN": -0.005, "PBEsol": -0.003}, "spin_in_its_sphere_in_HSE06": {"s": -0.001, "p": -0.002}, "isotropic_a_MHz": {"HSE06": 2.65, "DD-PBE0": 2.67, "r²SCAN": 2.88, "PBEsol": 2.77}, "axial_b_MHz": {"HSE06": -0.29, "DD-PBE0": -0.28, "r²SCAN": -0.21, "PBEsol": -0.18}, "principal_values_in_HSE06_MHz": [2.96, 2.93, 2.07], "axis_of_b_in_HSE06": "0.91 0.15 0.40", "quadrupole_coupling_eQVzz/h_MHz": {"HSE06": -16.3, "DD-PBE0": -16.6, "r²SCAN": -15.4, "PBEsol": -13.6}, "η_in_HSE06": 0.4}, {"nucleus": "⁷Li", "count": 1, "role": "the defect's own", "place_Å": "-0.58 -1.16 0.04", "from_the_nearest_atom_with_the_most_spin_Å": 4.0, "neighbours": "4 O at 1.87 to 2.07 Å and 1 Mg at 2.60 Å", "spin_on_each_atom": {"HSE06": 0.0, "DD-PBE0": 0.0, "r²SCAN": 0.0, "PBEsol": 0.0}, "isotropic_a_MHz": {"HSE06": -0.18, "DD-PBE0": -0.1, "PBEsol": -0.41}, "axial_b_MHz": {"HSE06": 0.41, "DD-PBE0": 0.43, "r²SCAN": 0.38, "PBEsol": 0.35}, "principal_values_in_HSE06_MHz": [-0.67, 0.63, -0.5], "axis_of_b_in_HSE06": "0.75 0.65 0.12", "quadrupole_coupling_eQVzz/h_MHz": {"HSE06": -0.18, "DD-PBE0": -0.18, "r²SCAN": -0.2, "PBEsol": -0.18}}, {"nucleus": "¹⁷O", "count": 1, "role": "the one with the most spin in HSE06", "place_Å": "2.38 1.43 0.76", "neighbours": "1 Si at 1.67 Å and 1 Mg at 1.99 Å", "spin_on_each_atom": {"HSE06": 0.884, "DD-PBE0": 0.933, "r²SCAN": 0.764, "PBEsol": 0.593}, "spin_in_its_sphere_in_HSE06": {"s": 0.012, "p": 0.692}, "isotropic_a_MHz": {"HSE06": -43.3, "DD-PBE0": -54.8, "r²SCAN": -84.5, "PBEsol": -17.3}, "core's_part_of_a_in_HSE06_MHz": 109, "axial_b_MHz": {"HSE06": -132, "DD-PBE0": -137, "r²SCAN": -115, "PBEsol": -86.5}, "principal_values_in_HSE06_MHz": [-307, 89.0, 87.8], "axis_of_b_in_HSE06": "-0.38 0.61 0.70", "quadrupole_coupling_eQVzz/h_MHz": {"HSE06": -15.1, "DD-PBE0": -15.9, "r²SCAN": -12.7, "PBEsol": -8.89}, "η_in_HSE06": 0.44}, {"nucleus": "²⁹Si", "count": 1, "place_Å": "3.24 0.61 1.94", "from_the_nearest_atom_with_the_most_spin_Å": 1.67, "neighbours": "4 O at 1.59 to 1.67 Å", "spin_on_each_atom": {"HSE06": -0.01, "DD-PBE0": -0.008, "r²SCAN": -0.012, "PBEsol": -0.007}, "spin_in_its_sphere_in_HSE06": {"s": -0.004, "p": -0.01, "d": -0.001}, "isotropic_a_MHz": {"HSE06": 34.3, "DD-PBE0": 35.4, "r²SCAN": 33.1, "PBEsol": 26.8}, "axial_b_MHz": {"HSE06": -0.84, "DD-PBE0": -0.77, "r²SCAN": -0.6, "PBEsol": -0.56}, "principal_values_in_HSE06_MHz": [35.7, 34.7, 32.6], "axis_of_b_in_HSE06": "0.48 -0.49 0.73"}, {"nucleus": "¹⁷O", "count": 1, "place_Å": "3.25 1.68 3.12", "from_the_nearest_atom_with_the_most_spin_Å": 2.53, "neighbours": "2 Si at 1.60 to 1.63 Å", "spin_on_each_atom": {"HSE06": 0.05, "DD-PBE0": 0.033, "r²SCAN": 0.064, "PBEsol": 0.071}, "spin_in_its_sphere_in_HSE06": {"s": 0.002, "p": 0.046}, "isotropic_a_MHz": {"HSE06": -9.42, "DD-PBE0": -10.4, "r²SCAN": -11.7, "PBEsol": -5.5}, "core's_part_of_a_in_HSE06_MHz": 7.72, "axial_b_MHz": {"HSE06": -9.68, "DD-PBE0": -6.85, "r²SCAN": -11.9, "PBEsol": -12.1}, "principal_values_in_HSE06_MHz": [-28.8, 0.39, 0.14], "axis_of_b_in_HSE06": "0.57 -0.34 0.74", "quadrupole_coupling_eQVzz/h_MHz": {"HSE06": -4.92, "DD-PBE0": -5.18, "r²SCAN": -4.53, "PBEsol": -4.43}, "η_in_HSE06": 0.17}, {"nucleus": "¹⁷O", "count": 1, "place_Å": "4.61 0.30 1.18", "from_the_nearest_atom_with_the_most_spin_Å": 2.53, "neighbours": "2 Si at 1.59 to 1.63 Å", "spin_on_each_atom": {"HSE06": 0.043, "DD-PBE0": 0.029, "r²SCAN": 0.051, "PBEsol": 0.053}, "spin_in_its_sphere_in_HSE06": {"s": 0.001, "p": 0.04}, "isotropic_a_MHz": {"HSE06": -1.72, "DD-PBE0": -2.85, "r²SCAN": -3.78, "PBEsol": -0.18}, "core's_part_of_a_in_HSE06_MHz": 6.8, "axial_b_MHz": {"HSE06": -8.48, "DD-PBE0": -6.28, "r²SCAN": -9.58, "PBEsol": -9.1}, "principal_values_in_HSE06_MHz": [-18.7, 6.85, 6.67], "axis_of_b_in_HSE06": "0.80 -0.15 0.58", "quadrupole_coupling_eQVzz/h_MHz": {"HSE06": -5.1, "DD-PBE0": -5.31, "r²SCAN": -4.84, "PBEsol": -4.86}, "η_in_HSE06": 0.29}, {"nucleus": "²⁹Si", "count": 1, "place_Å": "4.15 2.91 3.70", "from_the_nearest_atom_with_the_most_spin_Å": 3.73, "neighbours": "4 O at 1.60 to 1.63 Å", "spin_on_each_atom": {"HSE06": 0.0, "DD-PBE0": 0.0, "r²SCAN": 0.0, "PBEsol": 0.0}, "spin_in_its_sphere_in_HSE06": {"d": 0.001}, "isotropic_a_MHz": {"HSE06": 2.36, "DD-PBE0": 1.41, "r²SCAN": 3.54, "PBEsol": 3.33}, "axial_b_MHz": {"HSE06": -0.35, "DD-PBE0": -0.32, "r²SCAN": -0.33, "PBEsol": -0.31}, "principal_values_in_HSE06_MHz": [2.79, 2.63, 1.66], "axis_of_b_in_HSE06": "0.48 0.65 0.59"}, {"nucleus": "²⁹Si", "count": 1, "place_Å": "5.57 0.88 -0.01", "from_the_nearest_atom_with_the_most_spin_Å": 3.32, "neighbours": "4 O at 1.60 to 1.63 Å", "spin_on_each_atom": {"HSE06": 0.0, "DD-PBE0": 0.0, "r²SCAN": 0.0, "PBEsol": 0.0}, "isotropic_a_MHz": {"HSE06": 1.17, "DD-PBE0": 0.98, "r²SCAN": 1.4, "PBEsol": 0.98}, "axial_b_MHz": {"HSE06": -0.44, "DD-PBE0": -0.43, "r²SCAN": -0.41, "PBEsol": -0.35}, "principal_values_in_HSE06_MHz": [1.66, 1.57, 0.29], "axis_of_b_in_HSE06": "0.97 -0.11 -0.23"}], "agreement_between_methods": {"about": "Each is against HSE06. The overlap is 1 − Σ|s − s′|/Σ(|s| + |s′|) over all atoms, and is 1 where their spins are the same. The counts and the mean are over the shells above that have a principal value of 5 MHz or more in HSE06, and the mean is of the changes' sizes, in the principal value whose axis lies nearest to that of HSE06's largest.", "DD-PBE0": {"overlap_of_the_atoms'_spins": 0.95, "shells_with_the_same_sign_of_a": "4 of 4", "same_strongest_shell": true, "mean_change_in_the_largest_principal_value_percent": 11}, "r²SCAN": {"overlap_of_the_atoms'_spins": 0.88, "shells_with_the_same_sign_of_a": "4 of 4", "same_strongest_shell": true, "mean_change_in_the_largest_principal_value_percent": 13}, "PBEsol": {"overlap_of_the_atoms'_spins": 0.71, "shells_with_the_same_sign_of_a": "4 of 4", "same_strongest_shell": true, "mean_change_in_the_largest_principal_value_percent": 16}}, "host_crystal": {"space_group": "P3_221", "primitive_cell_Å": ["4.9192 0.0000 0.0000", "-2.4596 4.2602 0.0000", "0.0000 0.0000 5.4160"], "supercell_matrix": [[-2, 1, 0], [-2, -3, 0], [2, 1, 2]], "nearest_image_Å": 13}, "run_times": ["a rough start in PBEsol or PBEsol+U, an HSE06 relaxation, and the couplings in HSE06 and then in the three other methods, in VASP (145 atoms): 2,832 s on 16 vCPUs (Intel Xeon)."]}